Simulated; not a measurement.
{"formula": "Sr3V2O8", "space_group": "R-3m", "property": "effective masses", "method": {"name": "r²SCAN without spin–orbit coupling or phonons, as the bare bands' conductivity masses, averaged over each edge's carriers at 300 K", "program": "The DFT code and BoltzTraP2 26.3.1", "known_error": "In our tests against HSE06 with spin–orbit coupling, r²SCAN's mean masses were 8% off for the electrons of 12 semiconductors and 13% off for the holes of nine, which were mostly too light."}, "notes": ["A carrier's mass is the harmonic mean over directions.", "The distance to the next band is the least at one k-point, among the states within 0.1 eV of the edge.", "Coordinates of k are in the reciprocal axes of the conventional cell.", "The remaining notes are on the crystal's structure and ground state.", "In our tests on thirteen oxides of pentavalent V, the gap in r²SCAN was from 13% narrower than the measured one to 30% wider, and more often wider."], "caution": "Some of these results are doubtful; see the notes after them.", "values": {"electron_mass_mₑ": 2.6, "electron_masses_by_direction_mₑ": {"in the ab plane": 2.7, "along c": 2.5}, "electron_density_of_states_mass_mₑ": 5.1, "effective_density_of_conduction_states_at_300_K_per_cm3": 2.9e+20, "conduction_bottom_at": "zone-boundary point k = (0.5, 0, 0.5)", "distance_to_the_next_conduction_band_eV": 0.23, "hole_mass_mₑ": 2.9, "hole_masses_by_direction_mₑ": {"in the ab plane": 2.9, "along c": 3.0}, "hole_density_of_states_mass_mₑ": 8.8, "effective_density_of_valence_states_at_300_K_per_cm3": 6.6e+20, "valence_top_at": "zone-boundary point k = (0, 0, 1.5)", "distance_to_the_next_valence_band_eV": 0.0}, "structure": {"cell": {"a": 5.609, "c": 20.119}, "sites": [["Sr", "3a", 0, 0, 0], ["Sr", "6c", 0, 0, 0.202], ["V", "6c", 0, 0, 0.4061], ["O", "6c", 0, 0, 0.3219], ["O", "18h", 0.1659, 0.8341, 0.5652]], "relaxed_in": "r²SCAN", "starting_structure": "a calculated one from the Open Quantum Materials Database"}, "ground_state": {"method": "r²SCAN", "program": "dft", "energy_above_hull_meV_per_atom": 0, "magnetic_order": "none"}, "notes_on_the_results": {"notes": ["Two bands meet at the valence top.", "HSE06 puts the valence top at Γ, so the holes' masses may differ from these.", "The remaining notes are on the crystal's structure and ground state.", "The crystal's relaxation began in space group C2 with 13 atoms in the primitive cell, and ended within 0.03 Å of the higher symmetry of space group R-3m."]}, "run_times": {"this_property": ["r²SCAN single point with band energies, 5 runs (13 atoms, 48 k-points): from 9 s (bands at 86 k-points) to 24 s (bands at 320 k-points) on 16 vCPUs (AMD EPYC), summing to 94 s.", "BoltzTraP2, band interpolation and Boltzmann transport (13 atoms, 10 bands, 608 irreducible k-points): 12 s on 4 vCPUs (Intel Xeon).", "Together these used 26 vCPU-minutes."]}}